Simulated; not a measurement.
{"formula": "C11H16Cl2N2OPdS", "space_group": "P-1", "property": "refractive index and optical absorption", "method": {"name": "r²SCAN+rVV10 by independent particles, moved to HSE06's gap, without excitons, local fields, phonons or spin–orbit coupling", "program": "dft", "known_error": "In our tests on three crystals of molecules or rare-gas atoms the refractive index was 6 to 9% too high, partly because their relaxed cells are denser than the measured ones."}, "notes": ["If this gap lies between the filled and the empty d levels of Pd, excitations within that shell can absorb light far below it.", "The onsets rest on HSE06's gap, which is too narrow in such crystals, and leave out excitons, which lower a real edge and so take back much of that error, or reverse it. In our two tests, that gap lay 0.3 and 0.4 eV above the measured edge of absorption.", "Coordinates of k are in the reciprocal axes of the conventional cell.", "The remaining notes are on the crystal's structure and ground state.", "In a crystal of molecules, the gap in r²SCAN+rVV10 was typically 35 to 45% narrower than by G₀W₀ in our tests."], "structure": {"cell": {"a": 8.222, "b": 9.41, "c": 10.387, "alpha": 110.44, "beta": 111.89, "gamma": 97.25}, "sites": [["N", "2i", 0.0754, 0.1857, 0.1363], ["N", "2i", 0.2617, 0.3743, 0.617], ["H", "2i", 0.1238, 0.2681, -0.0094], ["H", "2i", 0.2037, 0.7725, 0.1718], ["H", "2i", 0.2142, 0.5776, 0.7447], ["H", "2i", 0.2297, 0.5767, 0.5785], ["H", "2i", 0.2843, 0.3572, 0.8177], ["H", "2i", 0.273, 0.3809, 0.4218], ["H", "2i", 0.3066, 0.1179, 0.3108], ["H", "2i", 0.3273, 0.0841, 0.4733], ["H", "2i", 0.3322, 0.9449, 0.8757], ["H", "2i", 0.3541, 0.2126, 0.7057], ["H", "2i", 0.3577, 0.5781, 0.2117], ["H", "2i", 0.4401, 0.8805, 0.1038], ["H", "2i", 0.3837, 0.5806, 0.0503], ["H", "2i", 0.4799, 0.3696, 0.5517], ["H", "2i", 0.4275, 0.3754, 0.2858], ["H", "2i", 0.5012, 0.7701, 0.8224], ["Pd", "2i", 0.0177, 0.7538, 0.4835], ["C", "2i", 0.0175, 0.2201, 0.0151], ["C", "2i", 0.0503, 0.8716, 0.83], ["C", "2i", 0.166, 0.8026, 0.075], ["C", "2i", 0.2379, 0.899, 0.9117], ["C", "2i", 0.2711, 0.1482, 0.4061], ["C", "2i", 0.2891, 0.5492, 0.6767], ["C", "2i", 0.2956, 0.8622, 0.0365], ["C", "2i", 0.3299, 0.3252, 0.4978], ["C", "2i", 0.36, 0.3378, 0.7496], ["C", "2i", 0.4426, 0.5565, 0.1507], ["C", "2i", 0.4898, 0.644, 0.777], ["O", "2i", 0.4354, 0.3933, 0.0957], ["S", "2i", 0.0248, 0.0706, 0.3263], ["Cl", "2i", 0.0638, 0.5841, 0.2827], ["Cl", "2i", 0.3238, 0.8995, 0.6011]], "relaxed_in": "r²SCAN+rVV10", "starting_structure": "a measured one from the Crystallography Open Database"}, "values": {"refractive_index_at_long_wavelengths": 1.83, "electronic_permittivity": 3.36, "refractive_index_at_589_nm": 1.89, "refractive_index_at_589_nm_by_polarisation": {"at 9° from b": 1.75, "at 50° from a": 1.94, "at 25° from c": 1.96}, "birefringence_at_long_wavelengths": 0.177, "birefringence_at_589_nm": 0.212, "abbe_number": 19, "onset_of_direct_absorption_at_1_per_μm_eV": 3.55, "onset_above_band_gap_eV": 0.03, "onset_of_direct_absorption_at_10_per_μm_eV": 3.57, "direct_absorption_at_589_nm_per_μm": 0, "efficiency_of_an_ideal_solar_cell_0.5_μm_thick_by_direct_absorption_percent": 1.1}, "ground_state": {"method": "r²SCAN+rVV10", "program": "dft", "energy_above_hull_meV_per_atom": 242, "magnetic_order": "none"}, "notes_on_the_results": {"notes": ["Every transition is moved up by 1.17 eV, which makes the least direct gap 3.55 eV, as in HSE06. The band gap in HSE06 is 3.52 eV, and without phonons nothing is absorbed between the two.", "The transition across r²SCAN+rVV10's least direct gap, at a point near k = (0.22, 0.08, −0.5), is weak: its Kane energy 2|p|²/m is 0.19 eV, as a mean over polarisations. The first transition at that point whose mean Kane energy is 1 eV or more lies 2.17 eV higher. But absorption is strong just above that gap, so the transition across the least direct gap doesn't describe the edge.", "Some polarisation reaches 1 per μm at 3.55 eV, and at 4.17 eV all of them do, a spread of 0.63 eV. The first polarisation lies nearly perpendicular to the ab plane and the last at 17° from b, 86° apart.", "Up to 11 eV, the mean ε₂, smoothed by 0.1 eV, has 5 peaks, of which the lowest in energy and the most prominent are 1.0 at 3.7 eV, 1.9 at 4.3 eV, 2.7 at 5.7 eV and 2.4 at 7.0 eV.", "The remaining notes are on the crystal's structure and ground state.", "Its volume ends 6% smaller than in the measured structure from which it began. The calculation leaves out thermal and zero-point expansion."]}, "run_times": {"this_property": ["HSE06 single point with band energies (68 atoms, 18 k-points, bands at 7 k-points): 65 s on 32 vCPUs (Intel Xeon).", "r²SCAN+rVV10 single point with independent-particle optics (68 atoms, 36 k-points, 287 bands, k·p interpolation between the k-points): 1.8 min on 16 vCPUs (AMD EPYC).", "r²SCAN+rVV10 single point with independent-particle optics (68 atoms, 36 k-points, 1 k-point for the optics, 98 empty bands): 64 s on 16 vCPUs (Intel Xeon).", "Together these used 80 vCPU-minutes."]}}